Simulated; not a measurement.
{"formula": "CaF2", "space_group": "P6_3/mmc", "property": "relaxed structure and formation energy", "method": {"name": "r²SCAN", "program": "dft", "known_error": "On oxides and halides in our tests, it missed measured formation enthalpies by 0.07 eV per atom and volumes by 1% on average. Its competing phases and elements may have used one too. Put on one zero, their energies agreed within 0.13 meV per atom in nine of ten, but about one magnetic run in fifty ended in another state."}, "notes": ["A learned potential took the relaxation's first steps, and DFT finished it. No distortion of lower symmetry was looked for, except any that an order of spins or orbitals brings, so the crystal may be unstable against one.", "The hull is built from a list of measured and predicted phases of these elements, in the same method. Most of those were relaxed by a learned potential and then loosely by DFT, which in a few left the potential's cell as it was.", "A label such as F1 counts that element's sites, in the structure's order.", "The formation energy is relative to fcc Ca and F₂ molecules.", "The gap of a halide in r²SCAN is typically 25 to 35% too narrow, by our tests."], "caution": "Some of these results are doubtful; see the notes after them.", "values": {"formation_energy_eV_per_atom": -4.054, "energy_above_hull_meV_per_atom": 191, "cohesive_energy_eV_per_atom": 5.33, "band_gap_eV": 6.94, "gap_is_direct": true, "least_direct_gap_eV": 6.94, "density_g_per_cm3": 3.6, "volume_Å3_per_atom": 12.01, "magnetic_order": "none", "dimensions_of_bonding": 3, "is_polar": false, "nearest_neighbours_Å": {"Ca–F": 2.23}, "neighbours": {"Ca": "11 F (3 at 2.23, 6 at 2.63 and 2 at 2.79 Å)", "F1": "6 Ca at 2.63 Å", "F2": "5 Ca (3 at 2.23 and 2 at 2.79 Å)"}, "shortest_distances_of_other_pairs_Å": {"Ca–Ca": 3.57}, "lowest_mixture_of_other_formulas": [{"formula": "CaF3", "space_group": "P2_1/m", "share_of_atoms": 0.8, "formation_energy_eV_per_atom": -3.108, "structure_is_by_analogy": true}, {"formula": "Ca2F", "space_group": "Cm", "share_of_atoms": 0.2, "formation_energy_eV_per_atom": -1.997, "structure_is_from": "the Materials Project"}], "energy_above_that_mixture_meV_per_atom": -1168}, "measured": ["Measured on CaF2 (Fm-3m): band gap 12.0 eV.", "Measured on CaF2 (fluorite, Fm-3m): band gap 12.0 eV.", "Measured on CaF2 (Fm-3m): cohesive energy 370 kcal/mol (total bonding energy per mole of formula units).", "Measured on CaF2 (Fm-3m): cohesive energy 370.6 kcal/mol, or 5.357 eV per atom (experimental atomization energy per formula unit).", "Measured on CaF2 (Fm-3m): cohesive energy 1548 kJ/mol, or 5.348 eV per atom (enthalpy of atomization).", "Measured on CaF2 (cubic, Fm-3m): density 3.18 g/cm³ (293 K).", "Measured on CaF2 (CaF2 type, Fm-3m): density 3.18 g/cm³.", "Measured on CaF2 (fluorite, Fm-3m): formation enthalpy -1219.6 kJ/mol (298.15 K).", "Measured on CaF2 (fluorite, Fm-3m): formation enthalpy -1228 kJ/mol (298.15 K).", "Measured on CaF2 (Fm-3m): formation enthalpy -1215 kJ/mol (298.15 K).", "Measured on CaF2 (Fm-3m): smallest direct gap 12.1 eV (far-UV reflectance).", "Measured on CaF2 (Fm-3m): volume 13.59 Å³/atom (298 K, diffraction).", "Measured on CaF2 (Fm-3m): volume 13.59 Å³/atom (diffraction).", "Measured on CaF2 (Fm-3m): volume 13.58 Å³/atom (diffraction)."], "structure": {"cell": {"a": 3.861, "c": 5.579}, "sites": [["Ca", "2c", "1/3", "2/3", 0.25], ["F", "2a", 0, 0, 0], ["F", "2d", "1/3", "2/3", 0.75]], "relaxed_in": "r²SCAN", "before_relaxation": {"source": "a calculated one from the Materials Cloud three-dimensional crystals database, as copied in the data set Massive Atomic Diversity", "space_group": "P6_3/mmc", "cell": {"a": 3.836, "c": 5.64}, "sites": [["Ca", "2c", "1/3", "2/3", 0.25], ["F", "2a", 0, 0, 0], ["F", "2d", "1/3", "2/3", 0.75]]}}, "notes_on_the_results": {"notes": ["In a separate calculation of its elastic constants at 0 K, a strain lowered the structure's energy, so it came out mechanically unstable. These values are for it undistorted.", "The crystal lies 191 meV per atom above another structure of this formula, a measured one (COD 2300449) in space group Fm-3m. That structure has a formation energy of −4.245 eV per atom and 13.4 Å³ per atom, and is listed with 3 atoms in its primitive cell. On its own mesh of k-points, that structure's gap is 8.0 eV in r²SCAN.", "No moments survive from a start with parallel spins.", "The band gap is direct, at Γ."]}, "run_times": {"relaxation_and_ground_state": ["r²SCAN single point, 2 runs (6 atoms): 4 s (144 k-points, spin-polarised) and 5 s (700 k-points) on 4 vCPUs (AMD EPYC).", "r²SCAN relaxation (6 atoms, 144 k-points, 4 steps): 5 s on 4 vCPUs (AMD EPYC).", "r²SCAN single point with band energies, 2 runs (6 atoms, 144 k-points): 3 s (bands at 3 k-points) and 6 s (bands at 100 k-points) on 4 vCPUs (AMD EPYC).", "Together these used 92 vCPU-seconds."]}}